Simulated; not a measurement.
{"formula": "NbS3Br", "space_group": "C2/m", "property": "relaxed structure and formation energy", "method": {"name": "r²SCAN+rVV10", "program": "dft", "known_error": "On crystals of molecules or chains in our tests, it missed measured formation enthalpies by 0.07 eV per atom and volumes by 3% on average. Its competing phases and elements may have used any of our builds. Put on one zero, their energies agreed within 0.13 meV per atom in nine of ten, but about one magnetic run in fifty ended in another state."}, "notes": ["The hull is built from a list of measured and predicted phases of these elements, in the same method. Most of those were relaxed by a learned potential and then loosely by DFT, which in a few left the potential's cell as it was.", "In our tests the cohesive energies of 22 transition metals missed by 0.4 eV per atom on average, and a compound carries its elements' errors in proportion.", "The states at the Fermi level are averaged over about 0.1 eV.", "A label such as S1 counts that element's sites, in the structure's order.", "The formation energy is relative to bcc Nb, orthorhombic S₈ and solid Br₂.", "Our list of phases has no other structure of this formula, so none was compared."], "caution": "Some of these results are doubtful; see the notes after them.", "values": {"formation_energy_eV_per_atom": -0.855, "energy_above_hull_meV_per_atom": 39, "cohesive_energy_eV_per_atom": 4.35, "band_gap_eV": 0.0, "states_at_fermi_level_per_eV_per_atom": 0.31, "unenhanced_sommerfeld_coefficient_mJ_per_K2_per_mol_of_atoms": 0.74, "density_g_per_cm3": 4.08, "volume_Å3_per_atom": 21.87, "magnetic_order": "none", "dimensions_of_bonding": 1, "is_polar": false, "nearest_neighbours_Å": {"S–S": 2.05, "Nb–S": 2.49, "Nb–Br": 2.68}, "neighbours": {"Nb": "7 S at 2.49 to 2.57 Å and 1 Br at 2.68 Å", "S1": "1 S at 2.05 Å and 2 Nb at 2.57 Å", "S2": "3 Nb (2 at 2.49 and 1 at 2.55 Å)", "S3": "1 S at 2.05 Å and 2 Nb at 2.51 Å", "Br": "1 Nb at 2.68 Å"}, "shortest_distances_of_other_pairs_Å": {"Nb–Nb": 3.44}, "lowest_mixture_of_other_formulas": [{"formula": "NbS2Br2", "space_group": "C2/m", "share_of_atoms": 0.5, "formation_energy_eV_per_atom": -1.01, "structure_is_from": "the Materials Project"}, {"formula": "NbS3", "space_group": "P2_1/m", "share_of_atoms": 0.4, "formation_energy_eV_per_atom": -0.973, "structure_is_from": "the Materials Project"}, {"formula": "S", "share_of_atoms": 0.1}], "energy_above_that_mixture_meV_per_atom": 39}, "structure": {"cell": {"a": 14.698, "b": 3.438, "c": 8.909, "beta": 103.62}, "sites": [["Nb", "4i", 0.1768, 0, 0.3092], ["S", "4i", 0.2355, 0, 0.8183], ["S", "4i", 0.3379, 0, 0.4963], ["S", "4i", 0.3786, 0, 0.8979], ["Br", "4i", -0.0092, 0, 0.2777]], "relaxed_in": "r²SCAN+rVV10", "before_relaxation": {"source": "a calculated one from the Alexandria database", "space_group": "C2/m", "cell": {"a": 16.277, "b": 3.407, "c": 10.296, "beta": 110.36}, "sites": [["Nb", "4i", 0.1888, 0, 0.3182], ["S", "4i", 0.2213, 0, 0.764], ["S", "4i", 0.3362, 0, 0.5214], ["S", "4i", 0.3534, 0, 0.8755], ["Br", "4i", 0.011, 0, 0.2328]]}}, "notes_on_the_results": {"notes": ["DFT reaches this structure both by itself and after a learned potential has taken the relaxation's first steps. No distortion of lower symmetry was looked for, except any that an order of spins or orbitals brings, so the crystal may be unstable against one.", "The crystal's relaxation moved far from the starting structure.", "Through its 7 S and 1 Br, Nb shares faces with 2 Nb, and edges with 2 Nb.", "The strongest bonds, judged by their lengths, form chains, and the shortest contact between those is S–Br at 3.23 Å.", "No lower state came from starting with parallel or opposed spins. The first, coarse run had moments, which died in the relaxation."]}, "run_times": {"relaxation_and_ground_state": ["The learned potential PET-MAD, first guess at the structure, which DFT may not use (10 atoms): 17 s on 4 vCPUs (AMD EPYC).", "r²SCAN+rVV10 single point, 3 runs (10 atoms): from 17 s (160 k-points, light settings) to 26 s (60 k-points, spin-polarised) on 4 vCPUs (Intel Xeon), summing to 63 s.", "r²SCAN+rVV10 single point, 9 runs (light settings): from 3 s (10 atoms, 160 k-points, spin-polarised) to 27 s (20 atoms, 80 k-points, spin-polarised) on 16 vCPUs, summing to 99 s.", "r²SCAN+rVV10 relaxation, 5 runs (10 atoms): from 6 s (60 k-points, 10 steps) to 2.5 min (180 k-points, spin-polarised, 13 steps) on 16 vCPUs, summing to 3.2 min.", "r²SCAN+rVV10 single point with band energies (10 atoms, 240 k-points, bands at 264 k-points): 8 s on 16 vCPUs (Intel Xeon).", "Together these used 85 vCPU-minutes."]}}